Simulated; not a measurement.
{"formula": "MgZnV4O10", "space_group": "Amm2", "property": "relaxed structure and formation energy", "method": {"name": "r²SCAN+U (U = 1 eV on V)", "program": "dft", "known_error": "On oxides and halides with a U in our tests, it missed measured formation enthalpies by 0.03 eV per atom and volumes by 1% on average. Its competing phases and elements may have used any of our builds. Put on one zero, their energies agreed within 0.13 meV per atom in nine of ten, but about one magnetic run in fifty ended in another state."}, "notes": ["A learned potential took the relaxation's first steps, and DFT finished it. No distortion of lower symmetry was looked for, except any that an order of spins or orbitals brings, so the crystal may be unstable against one.", "The hull is built from a list of measured and predicted phases of these elements, in the same method. Most of those were relaxed by a learned potential and then loosely by DFT, which in a few left the potential's cell as it was.", "The energies of the metals with a U, and of O₂, F₂ and Cl₂, each have a shift that is fitted to measured formation enthalpies.", "A label such as V1 counts that element's sites, in the structure's order.", "The formation energy is relative to hcp Mg, hcp Zn, V's fitted energy and O₂'s fitted energy.", "The relaxed crystal is itself among the listed phases, one from the Materials Project.", "In our tests on six oxides and oxyhalides of Ti or V with one d electron, the gap in r²SCAN with a U was 0.1 to 0.7 eV too narrow in three, but about 0.8 too wide in the three whose measured gaps are only 0.1 to 0.2 eV.", "r²SCAN+U can choose the wrong magnetic order, or give one to a crystal that really has none.", "A U can give moments to a compound with one d electron that really has none, as it does the metal SrVO₃, and VO₂, whose ions really pair."], "caution": "Some of these results are doubtful; see the notes after them.", "values": {"formation_energy_eV_per_atom": -2.446, "energy_above_hull_meV_per_atom": 25, "band_gap_eV": 1.96, "gap_is_direct": false, "least_direct_gap_eV": 1.99, "density_g_per_cm3": 3.71, "volume_Å3_per_atom": 12.69, "magnetic_order": "antiferromagnetic", "kind_of_order_is_decided_in_this_method": true, "net_moment_μB_per_formula_unit": 0.0, "dimensions_of_bonding": 3, "is_polar": true, "nearest_neighbours_Å": {"V–O": 1.62, "Zn–O": 2.01, "Mg–O": 2.03}, "neighbours": {"Mg": "6 O (4 at 2.03 and 2 at 2.29 Å)", "Zn": "6 O (2 at 2.01, 2 at 2.04 and 2 at 2.35 Å)", "V1 and V2": "5 O (1 at 1.62 to 1.63 and 4 at 1.94 to 1.99 Å) [VO₅ square pyramid]", "O1": "2 V at 1.97 Å and 2 Mg at 2.03 Å", "O2": "2 V at 1.99 Å and 2 Zn at 2.04 Å", "O3": "1 V at 1.62 Å and 1 Mg at 2.03 Å", "O4": "3 V (2 at 1.95 and 1 at 1.97 Å) and 1 Mg at 2.29 Å", "O5": "3 V (2 at 1.94 and 1 at 1.96 Å) and 1 Zn at 2.35 Å", "O6": "1 V at 1.63 Å and 1 Zn at 2.01 Å (V–O–Zn 150°)"}, "shortest_distances_of_other_pairs_Å": {"V–V": 3.0, "Mg–V": 3.13, "Zn–V": 3.17, "Mg–Mg": 3.64, "Zn–Zn": 3.64}, "lowest_mixture_of_other_formulas": [{"formula": "VO2", "space_group": "P2_1/c", "share_of_atoms": 0.333, "formation_energy_eV_per_atom": -2.465, "structure_is_from": "our own calculations"}, {"formula": "Mg3V2O8", "space_group": "Cmce", "share_of_atoms": 0.271, "formation_energy_eV_per_atom": -2.774, "structure_is_from": "the Materials Project"}, {"formula": "ZnV2O4", "space_group": "I4_1/a", "share_of_atoms": 0.243, "formation_energy_eV_per_atom": -2.34, "structure_is_from": "the Materials Project"}, {"formula": "Zn2V2O7", "space_group": "C2/c", "share_of_atoms": 0.153, "formation_energy_eV_per_atom": -2.153, "structure_is_from": "the Materials Project"}], "energy_above_that_mixture_meV_per_atom": 25}, "structure": {"cell": {"a": 11.125, "b": 3.639, "c": 10.029}, "sites": [["Mg", "2a", 0, 0, 0], ["Zn", "2b", 0.5, 0, 0.2128], ["V", "4c", 0.1513, 0, 0.3089], ["V", "4c", 0.3466, 0, 0.9071], ["O", "2a", 0, 0, 0.4112], ["O", "2b", 0.5, 0, 0.8049], ["O", "4c", 0.1221, 0, 0.1503], ["O", "4c", 0.1723, 0, 0.8748], ["O", "4c", 0.3243, 0, 0.3437], ["O", "4c", 0.3781, 0, 0.0654]], "relaxed_in": "r²SCAN+U (U = 1 eV on V)", "before_relaxation": {"source": "a calculated one from the Materials Project", "space_group": "Amm2", "cell": {"a": 11.338, "b": 3.695, "c": 10.207}, "sites": [["Mg", "2a", 0, 0, 0], ["Zn", "2b", 0.5, 0, 0.2107], ["V", "4c", 0.1512, 0, 0.3086], ["V", "4c", 0.3467, 0, 0.905], ["O", "2a", 0, 0, 0.4101], ["O", "2b", 0.5, 0, 0.8042], ["O", "4c", 0.121, 0, 0.1489], ["O", "4c", 0.1725, 0, 0.8743], ["O", "4c", 0.3242, 0, 0.342], ["O", "4c", 0.3786, 0, 0.0645]]}}, "notes_on_the_results": {"notes": ["Through its 6 O, Mg shares edges with 4 V, and corners with 2 Mg (Mg–O–Mg 128°) and 4 V. Through its 6 O, Zn shares edges with 4 V, and corners with 2 Zn (Zn–O–Zn 126°) and 4 V. Through its 5 O, V1 shares edges with 2 Mg and 2 V, and corners with 1 Mg, 1 Zn and 3 V (V–O–V 117 to 138°). Through its 5 O, V2 shares edges with 2 Zn and 2 V, and corners with 1 Mg, 1 Zn and 3 V (V–O–V 118 to 139°).", "Learned potentials relaxed some other structures of this formula and put them higher, and DFT didn't calculate them, so one may still be lower. Of those with another symmetry than this one, the nearest is in space group Pm, and is estimated to lie about 75 meV per atom higher.", "Occupations of the d shells' natural orbitals, out of 1 for each spin, with U = 1 eV on V: V1, majority 0.99, 0.35, 0.30, 0.29, 0.25 and minority 0.30, 0.24, 0.23 × 2, 0.08; V2, majority 0.98, 0.35, 0.30, 0.29, 0.25 and minority 0.30, 0.24, 0.23 × 2, 0.08.", "The electrons with a U may settle in several states, and this is the lowest that a search found in this cell.", "The band gap is indirect, from a point near k = (0, 0.49, 0) to a point near k = (0.06, 0.42, 1). At their nearest, the two edges' k-points lie 0.16 Å⁻¹ apart. The least direct gap lies at a point near k = (0.06, 0.53, 0). Here k is in the reciprocal axes of the conventional cell."]}, "run_times": {"relaxation_and_ground_state": ["The learned potential PET-OMat, first guess at the structure, which DFT may not use (16 atoms): 20 s on 4 vCPUs (Intel Xeon).", "r²SCAN+U single point, 22 runs: from 13 s (16 atoms, 48 k-points, light settings) to 44 s (32 atoms, 27 k-points, spin-polarised, light settings) on 4 vCPUs (AMD EPYC), summing to 9.7 min.", "r²SCAN+U single point, 16 runs (spin-polarised): from 12 s (32 atoms, 40 k-points, light settings) to 43 s (32 atoms, 96 k-points) on 16 vCPUs (AMD EPYC), summing to 5.8 min.", "r²SCAN+U search for the lowest filling of the orbitals, 2 runs (16 atoms, 12 k-points, spin-polarised, light settings): 14 to 41 s each on 4 vCPUs (AMD EPYC).", "r²SCAN+U relaxation, 3 runs (spin-polarised): from 25 s (16 atoms, 48 k-points, 7 steps) to 63 s (32 atoms, 24 k-points, 5 steps) on 16 vCPUs (AMD EPYC), summing to 2.3 min.", "r²SCAN+U single point with band energies, 3 runs (16 atoms, 192 k-points, spin-polarised): from 22 s (bands at 15 k-points) to 45 s (bands at 106 k-points) on 16 vCPUs (AMD EPYC), summing to 92 s.", "Together these used 3.3 vCPU-hours."]}}